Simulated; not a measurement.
{"formula": "BaSiO3", "space_group": "P2_1/c", "property": "band gap", "method": {"name": "HSE06, without phonons or spin–orbit coupling, but for the values that name the coupling", "program": "dft"}, "notes": ["Coordinates of k are in the reciprocal axes of the conventional cell."], "caution": "The crystal's structure or ground state is in some doubt; see the notes after the results.", "structure": {"cell": {"a": 7.821, "b": 6.308, "c": 14.231, "beta": 118.38}, "sites": [["Ba", "4e", 0.2111, 0.0994, 0.1246], ["Ba", "4e", 0.2569, 0.5949, 0.334], ["Si", "4e", 0.1704, 0.0877, 0.4095], ["Si", "4e", 0.4523, 0.6478, 0.1123], ["O", "4e", 0.0265, 0.6085, 0.8566], ["O", "4e", 0.0676, 0.1868, 0.8984], ["O", "4e", 0.3125, 0.0917, 0.3496], ["O", "4e", 0.327, 0.057, 0.5387], ["O", "4e", 0.3971, 0.6365, 0.5457], ["O", "4e", 0.4356, 0.6637, 0.2197]], "relaxed_in": "r²SCAN", "starting_structure": "a calculated one from the Materials Project"}, "values": {"band_gap_eV": 6.49, "gap_type": "direct", "valence_top_at": "Γ", "conduction_bottom_at": "Γ", "least_direct_gap_eV": 6.49, "band_gap_with_spin_orbit_eV": 6.48}, "ground_state": {"method": "r²SCAN", "program": "dft", "energy_above_hull_meV_per_atom": 25, "band_gap_eV": 5.49, "magnetic_order": "none"}, "notes_on_the_results": {"notes": ["The valence bands are as high at the zone-boundary point k = (0.5, 0, 0), to within 0.01 eV.", "The gap with spin–orbit coupling is HSE06's, less the 0.01 eV that the coupling takes from the gap in r²SCAN on this structure.", "The remaining notes are on the crystal's structure and ground state.", "The crystal lies 25 meV per atom above another structure of this formula, one from the Materials Project in space group C2/c.", "Another structure of this formula, one from the Materials Project in space group P2_12_12_1, lies 10 meV per atom below the crystal."], "on_the_method": {"known_error": "In our tests on 19 crystals other than halides to which it gave over 6 eV, HSE06 missed the measured gap, mostly an edge of absorption, by 0.65 eV on average, and was usually too narrow."}}, "run_times": {"this_property": ["HSE06 single point with band energies (40 atoms, 12 k-points, bands at 6 k-points): 40 s on 16 vCPUs (AMD EPYC).", "r²SCAN+SOC single point with band energies (40 atoms, 18 k-points, with a search for the band edges over many further k-points): 53 s on 16 vCPUs (AMD EPYC).", "Together these used 25 vCPU-minutes.", "Of these, the runs added for a study of the band edges with spin–orbit coupling (methods run: r²SCAN+SOC) used 14 vCPU-minutes.", "A calculation may also rest on runs that weren't added for it."]}}